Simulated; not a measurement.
{"formula": "Rh6Ir2Zn", "space_group": "C2/m", "property": "Mössbauer parameters", "of": {"nucleus": "193Ir"}, "method": {"name": "r²SCAN", "program": "dft", "known_error": "These runs use's own PAW data, which differ from the ground state's."}, "notes": ["Spin–orbit coupling is left out, which can move the gradients at and beside Ir. In our tests it moved some heavy elements' by next to nothing, and Bi's in Bi₂Se₃ by over half."], "values": {"sites": {"Ir": {"isomer_shift_mm_per_s": 0.52, "quadrupole_splitting_mm_per_s": -0.83, "Vzz_1e21_V_per_m2": -5.21, "asymmetry": 0.42, "Vzz_axis": "at 57° to its shortest bond (to Rh)"}}}, "structure": {"cell": {"a": 8.493, "b": 3.806, "c": 8.076, "beta": 108.06}, "sites": [["Rh", "4i", 0.0016, 0, 0.3305], ["Rh", "4i", 0.3335, 0, 0.4444], ["Rh", "4i", 0.3344, 0, 0.1083], ["Ir", "4i", 0.3272, 0, 0.7739], ["Zn", "2a", 0, 0, 0]], "relaxed_in": "r²SCAN", "starting_structure": "a calculated one from the Alexandria database"}, "ground_state": {"method": "r²SCAN", "program": "dft", "energy_above_hull_meV_per_atom": 52, "magnetic_order": "none"}, "notes_on_the_results": {"notes": ["The parameters are for atoms at rest. Velocities are for the γ ray of 73 keV. The splitting has the sign of eQVzz, for the ground level's tabulated quadrupole moment Q of +751 mb (Stone, IAEA, INDC(NDS)-0833, 2021).", "By Löwdin's projections in the DFT code, Ir's d orbitals hold 7.89 electrons, and dxy + dx²−y² − (dxz + dyz)/2 − dz² is +0.03, with z along the axis of Vzz. These counts move charge from anions to cations, so they compare only between sites with like neighbours, and to about 0.03 electron. A positive imbalance makes Vzz more positive, but uneven p orbitals, which aren't counted, often outweigh it.", "The isomer shift is against Ir metal, from the density at the nucleus by a straight line that is fitted to the measured shifts of 7 sites. So few sites make the known error itself unsure, and five of them are complex ions, which we calculated in salts of our own choice."]}, "run_times": {"this_property": ["r²SCAN single point with electric field gradients (9 atoms, 3,456 k-points): 2.6 min on 16 vCPUs (Intel Xeon).", "r²SCAN single point with electric field gradients on a coarser k-mesh as a check (9 atoms, 1,600 k-points): 3.4 min on 4 vCPUs (Intel Xeon).", "r²SCAN single point (9 atoms, 768 k-points): 28 s on 16 vCPUs (Intel Xeon).", "Together these used 63 vCPU-minutes."]}}